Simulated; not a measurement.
{"formula": "Sr7CaMnTi7O24", "space_group": "R3m", "property": "band gap and magnetic moments under pressure", "method": {"name": "r²SCAN+U (U = 1.7 eV on Mn and 1.4 eV on Ti), from cells of slightly less and more volume with the shape and atoms relaxed, at 0 K", "program": "dft", "known_error": "In our tests of r²SCAN on nine mostly stiff crystals without moments, the gap's dE/d ln V was on average 1.0 eV from the measured one and its dE/dP 7 meV per GPa, though a soft crystal's error per GPa can be many times that, and those tests say nothing of a magnet's slopes."}, "notes": ["The remaining notes are on the crystal's structure and ground state.", "In our tests on oxides, the gap in r²SCAN with a U missed measured ones by 0.5 eV on average, and was about as often too wide as too narrow.", "r²SCAN+U can choose the wrong magnetic order, or give one to a crystal that really has none."], "caution": "Some of these results are doubtful; see the notes after them.", "values": {"gap_slope_with_pressure_meV_per_GPa": 35.5, "gap_slope_with_log_volume_eV": -6.39, "least_direct_gap_slope_with_log_volume_eV": null, "log_moment_slope_with_log_volume": 0.44, "hydrostatic_bulk_modulus_GPa": 180}, "structure": {"cell": {"a": 11.001, "c": 13.478}, "sites": [["Sr", "3a", 0, 0, 0], ["Sr", "9b", 0.1661, 0.8339, 0.3315], ["Sr", "9b", 0.1675, 0.8325, 0.8326], ["Ca", "3a", 0, 0, 0.49], ["Mn", "3a", 0, 0, 0.2496], ["Ti", "3a", 0, 0, 0.7471], ["Ti", "9b", 0.1661, 0.8339, 0.5813], ["Ti", "9b", 0.1669, 0.8331, 0.0821], ["O", "9b", 0.0821, 0.9179, 0.1683], ["O", "9b", 0.0834, 0.9166, 0.6668], ["O", "9b", 0.2496, 0.7504, 0.5004], ["O", "9b", 0.2525, 0.7475, 1.0003], ["O", "18c", 0.0007, 0.2514, 1.0002], ["O", "18c", 0.0858, 0.4187, 0.1665]], "relaxed_in": "r²SCAN+U (U = 1.7 eV on Mn and 1.4 eV on Ti)", "starting_structure": "a calculated one from the Materials Project"}, "ground_state": {"method": "r²SCAN+U", "program": "dft", "energy_above_hull_meV_per_atom": 10, "band_gap_eV": 2.16, "magnetic_order": "antiferromagnetic"}, "notes_on_the_results": {"notes": ["With 2% less and more volume (steps of 0.02 in ln V), and the shape and atoms relaxed, in the same magnetic order, the pressure changes by +3.90 and −3.30 GPa, which is a bulk modulus of 180 GPa. Each 1% of volume changes a by 0.32% and c by 0.36%.", "The r²SCAN+U gap changes by +140 meV when squeezed and by −116 meV when stretched, so dE/d ln V is −6.39 eV and dE/dP is 35.5 meV per GPa.", "The least direct gap is given no slope, since the cell folds the bands of a smaller one.", "The integral of the spin density's size, which is 0.09 μB per atom, changes by −0.87% when squeezed and by +0.91% when stretched, so d ln m/d ln V is 0.44.", "Its elastic constants didn't settle whether the structure is mechanically stable, and these results are for it with its symmetry kept.", "The remaining notes are on the crystal's structure and ground state.", "In rougher runs, whose k-points may differ, another magnetic order lies only 2.0 meV per Mn above the one that is given, and has a gap in r²SCAN+U that is about 0.4 eV narrower."]}, "run_times": {"this_property": ["r²SCAN+U relaxation in a fixed cell, 5 runs (80 atoms, 50 k-points, spin-polarised): from 2.9 min (5 steps) to 5.4 min (6 steps) on 16 vCPUs (AMD EPYC), summing to 21 min.", "r²SCAN+U single point with band energies, 3 runs (80 atoms, 50 k-points, bands at 22 k-points, spin-polarised): 2.3 to 2.5 min each on 16 vCPUs (AMD EPYC), summing to 7.2 min.", "Together these used 7.6 vCPU-hours."]}}